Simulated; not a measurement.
{"formula": "Mg4Te3S", "space_group": "Pmm2", "property": "piezoelectric response", "method": {"name": "r²SCAN+rVV10, from the Berry phases and stresses of strained cells, the Born charges and the vibrations at Γ, at 0 K, with the response to a field in r²SCAN", "program": "dft", "known_error": "In our tests of r²SCAN on three crystals like wurtzite, d₃₃ was 2 to 20% from the measured one, and a soft crystal's coefficients, or those whose electrons' and atoms' parts largely cancel, can be much further off."}, "notes": ["The coefficients are the independent ones of one domain, in Voigt's notation, with x along a and y in the plane of a and b. e is for a held strain, and d for a free crystal. Both change sign in the inverted crystal.", "The values leave out spin–orbit coupling.", "The remaining notes are on the crystal's structure and ground state.", "The gap in r²SCAN+rVV10 is typically 20 to 30% too narrow, by our tests."], "caution": "The crystal's structure or ground state is in some doubt; see the notes after the results.", "structure": {"cell": {"a": 4.413, "b": 8.891, "c": 6.171}, "sites": [["Mg", "1a", 0, 0, 0], ["Mg", "1b", 0, 0.5, 0.0623], ["Mg", "2h", 0.5, 0.2737, 0.4969], ["Te", "1c", 0.5, 0, 0.2703], ["Te", "2g", 0, 0.2645, 0.7666], ["S", "1d", 0.5, 0.5, 0.2635]], "relaxed_in": "r²SCAN+rVV10", "starting_structure": "a calculated one from the Materials Project"}, "values": {"largest_longitudinal_e_C_per_m2": 0.22, "largest_longitudinal_d_pC_per_N": 5.1, "largest_shear_d_pC_per_N": 8.9, "size_of_hydrostatic_d_pC_per_N": 0.1, "largest_longitudinal_g_mV_m_per_N": 77.0, "largest_thickness_coupling_k2_percent": 1.0, "largest_shear_thickness_coupling_k2_percent": 2.5, "largest_clamped_film_e31f_C_per_m2": 0.2, "largest_harvesting_figure_GPa": 0.59, "e_C_per_m2": {"e15": 0.18, "e24": -0.19, "e31": 0.18, "e32": -0.19, "e33": -0.01}, "d_pC_per_N": {"d15": 8.6, "d24": -8.9, "d31": 4.4, "d32": -4.0, "d33": -0.5}, "elastic_constants_GPa": {"C11": 67.4, "C12": 24.4, "C13": 36.4, "C22": 69.9, "C23": 37.5, "C33": 50.5, "C44": 21.0, "C55": 20.9, "C66": 9.3}}, "ground_state": {"method": "r²SCAN+rVV10", "program": "dft", "energy_above_hull_meV_per_atom": 44, "magnetic_order": "none"}, "notes_on_the_results": {"notes": ["The longitudinal e is largest in size along (x, y, z) = (0.00, 0.81, 0.58), at −0.22 C/m². Of that, +0.48 comes from the electrons with the atoms held, and −0.70 from the atoms' shifts.", "A plate's most nearly longitudinal thickness vibration has a coupling k² of up to 1.0%, with the plate's normal along (x, y, z) = (0.00, 0.80, 0.60). Along it, the static permittivity with the cell held is 7.2, and the stiffness against stretching is 72 GPa. A shear thickness vibration's k² is up to 2.5%, with the normal along b. Its motion is along (x, y, z) = (0.00, 0.00, 1.00), with an e of 0.19 C/m² in size and a stiffness at zero field of 21.0 GPa. The static permittivity along that normal is 7.3.", "In a film that its substrate holds in the plane, the transverse coefficient e₃₁,f, which is the charge on its faces for a stretch in the plane, is up to 0.20 C/m² in size, with the film's normal along (x, y, z) = (0.00, 0.81, 0.59). With that normal, e₃₁,f is +0.20 C/m² for a stretch along (x, y, z) = (1.00, 0.00, 0.00), against +0.19 for one across that. Of the +0.20, −0.43 comes from the electrons with the atoms held, and +0.63 from the atoms' shifts. The harvesting figure e₃₁,f²/ε is up to 0.59 GPa, with the normal along (x, y, z) = (0.00, 0.81, 0.59), where the film's relative permittivity is 7.3.", "In size, the largest longitudinal d is 5.1 pC/N, along (x, y, z) = (0.00, 0.81, 0.59). The largest voltage coefficient g of a plate with electrodes on its faces, which is d over the free crystal's permittivity, both along its normal, is 77.0 mV m/N, along (x, y, z) = (0.00, 0.81, 0.59). The largest shear coefficient of any cut is 8.9 pC/N in size, with the field along b, and the shear in a plane that contains the field. The hydrostatic coefficient, which is the polarisation that an equal pressure on all sides gives, is 0.1 pC/N in size. For a field along the polar axis, in whichever sense gives the larger result, the least of the three principal strain coefficients is −4.0 pC/N.", "The remaining notes are on the crystal's structure and ground state.", "Another structure of this formula, one from Alexandria in space group Pmn2_1, lies 15 meV per atom below the crystal."]}, "run_times": {"this_property": ["r²SCAN+rVV10 finite-difference Γ-point phonons with their ground state (8 atoms, 72 k-points): 5 s on one H100 GPU.", "r²SCAN DFPT permittivity and Born charges with their ground state (8 atoms, 72 k-points, further k-points of its own for the field's response): 2.3 min on 4 vCPUs (Intel Xeon Platinum 8488C).", "r²SCAN+rVV10 single point with Berry-phase polarisation, 6 runs (8 atoms, 72 k-points): 35 to 50 s each on 4 vCPUs, summing to 4.3 min.", "r²SCAN+rVV10 single point with Berry-phase polarisation (8 atoms, 72 k-points): 4 s on one H100 GPU.", "Together these used 27 vCPU-minutes and 9 s of an H100."]}}